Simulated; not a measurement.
{"formula": "Cu2PtGa", "space_group": "F-43m", "property": "orbital make-up of the electronic states", "method": {"name": "r²SCAN, with Löwdin's projections of the states", "program": "our DFT code", "known_error": "In our tests on 61 crystals, our DFT code and VASP agreed within 0.05 eV on a centre and 1 point on a share nine times in ten, but another choice of orbitals often changes a share by 10 to 60% of itself, and typically moves a centre by 0.1 eV, or by 0.3 for an early metal's d and 0.7 for a metal's p."}, "notes": ["Our DFT code projects the states on free atoms' orbitals, made orthogonal by Löwdin's method, and our own script averages over energy, so counts and shares are approximate.", "A shell's centre is the mean energy of the middle 80% of its filled states, over all its element's atoms, and its marks are the means around their 10% and 90% points. Its count includes its share of the bonds, so a formally empty shell has one too.", "Energies are from the Fermi level, and states are counted down to −12 eV, or −17 for Ga 4s and Ga 4p. A shell may have gaps between its marks, so its centre is a mean and needn't be a level. Weight in a distant band can pull a mark far out, and the centre too.", "Densities of states are of both spins, and are converged to about 5%, except beside narrow peaks and in dips. Those at the Fermi level are averaged over about 0.1 eV, so beside a steep edge they take in its tail.", "The rest of the states lies in shells that aren't named, such as most elements' outer s, or in no orbital, as between the atoms. Most metals' empty p shells aren't projected on, so their neighbours' counts and shares take in part of that weight.", "These states are calculated without spin–orbit coupling, which would split Pt 5d."], "caution": "The crystal's structure or ground state is in some doubt; see the notes after the results.", "structure": {"cell": {"a": 5.956}, "sites": [["Cu", "4a", 0, 0, 0], ["Cu", "4c", 0.25, 0.25, 0.25], ["Pt", "4b", 0.5, 0.5, 0.5], ["Ga", "4d", 0.75, 0.75, 0.75]], "relaxed_in": "r²SCAN", "starting_structure": "a calculated one from the Open Quantum Materials Database"}, "values": {"filled_shells": {"Cu 3d": {"electrons_per_atom": 9.8, "centre_eV": -3.08, "lower_mark_eV": -4.7, "upper_mark_eV": -1.9}, "Pt 5d": {"electrons_per_atom": 9.1, "centre_eV": -3.87, "lower_mark_eV": -5.9, "upper_mark_eV": -1.6}, "Ga 4s": {"electrons_per_atom": 1.2, "centre_eV": -7.73, "lower_mark_eV": -10.0, "upper_mark_eV": -2.2}, "Ga 4p": {"electrons_per_atom": 2.6, "centre_eV": -4.38, "lower_mark_eV": -7.4, "upper_mark_eV": -0.7}}, "states_at_the_fermi_level_per_eV_per_atom": 0.31, "mean_states_per_eV_per_atom_in_ranges_from_the_fermi_level": {"−1.5 to 0 eV": 0.37, "−0.3 to 0 eV": 0.32, "0 to 0.3 eV": 0.3, "0 to 1.5 eV": 0.27}, "shares_at_the_fermi_level_percent": {"Ga 4p": 31, "Pt 5d": 24, "Cu 3d": 18, "Ga 4s": 6, "the rest": 21}, "states_at_the_fermi_level_per_eV_per_atom_of_its_element": {"Cu 3d": 0.11, "Pt 5d": 0.29, "Ga 4s": 0.076, "Ga 4p": 0.39}}, "ground_state": {"method": "r²SCAN", "program": "our DFT code", "energy_above_hull_meV_per_atom": 43, "magnetic_order": "none"}, "notes_on_the_results": {"notes": ["Within 1.5 eV of the Fermi level the density of states, per eV and atom and averaged over about 0.1 eV, is highest (0.41) at −1.05 eV. Within 1.5 eV of the Fermi level it is lowest (0.22) at the upper end of that range.", "The remaining notes are on the crystal's structure and ground state.", "Another structure of this formula, one from Alexandria in space group I-4m2, lies 29 meV per atom below the crystal."]}, "run_times": {"this_property": ["Our DFT code, r²SCAN single point with density of states (4 atoms, 10×10×10 k-mesh, 19×19×19 k-mesh for the density of states): 29 s on 4 vCPUs (Intel Xeon)."]}}